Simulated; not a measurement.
{"formula": "SrF2", "space_group": "Fm-3m", "property": "an insulator's gap by self-consistent GW, the same whatever the starting functional", "method": {"name": "QSGW, starting from the crystal as relaxed in r²SCAN", "program": "VASP 6.6.1; our DFT code", "as_run": ["QSGW, by VASP on top of our DFT code's G₀W₀, on the structure that r²SCAN relaxed in our DFT code, without spin–orbit coupling or phonons. Starting from HSE06, the levels and orbitals are iterated in both G and the screening."], "by_quantity": ["band gap, least direct gap: QSGW"], "in_general": "Quasiparticle self-consistent GW iterates the levels and orbitals until they reproduce themselves, so it doesn't depend on the starting functional. Its screening lacks the attraction between electrons and holes and is too weak, so its gaps were 0.55 eV wider than measured ones on average over 154 crystals (Großmann and colleagues, 2025). Spin–orbit coupling and phonons, which both narrow gaps, are left out. Our DFT code calculates the first step and VASP the further cycles. Our own scripts extrapolate the first step in plane waves and k-points, add the cycles' change, corrected for their coarse mesh, and interpolate onto denser bands."}, "notes": ["QSGW, by VASP on top of our DFT code's G₀W₀, on the structure that r²SCAN relaxed in our DFT code, without spin–orbit coupling or phonons. Starting from HSE06, the levels and orbitals are iterated in both G and the screening."], "structure": {"cell": {"a": 5.791}, "sites": [["Sr", "4a", 0, 0, 0], ["F", "8c", 0.25, 0.25, 0.25]], "relaxed_in": "r²SCAN", "starting_structure": "a measured one from the Crystallography Open Database"}, "values": {"band_gap_by_QSGW_in_eV": 13.42, "least_direct_gap_by_QSGW_in_eV": 13.51}, "notes_on_the_results": {"notes": ["Band gap by QSGW: 13.42 eV, indirect, from X to Γ. The least direct gap is 13.51 eV, at Γ. Other k-points, in another valley or along a flat band, lie so near an edge in energy that whether the gap is direct is too close to tell.", "Between the two edge states HSE06 gives a gap of 9.02 eV, one step of GW from it gives 11.68 and QSGW gives 13.42."], "on_the_method": {"caveats": ["The numerical error is about ±0.17 eV, its largest part from the cycles' basis."], "uncertainty_of_the_calculation": {"band gap": "0.17 eV"}}}, "run_times": {"this_calculation": ["Our DFT code, G₀W₀@HSE06 quasiparticle energies with their ground state, 2 runs (3 atoms, 122 bands, 100 eV screening cutoff): 20 s (4×4×4 k-mesh) and 47 s (128 k-points) on 4 vCPUs (Intel Xeon).", "Our DFT code, G₀W₀@r²SCAN quasiparticle energies with their ground state, 4 runs (3 atoms, 2×2×2 k-mesh): from 2 s (122 bands, 100 eV screening cutoff) to 5.2 min (1,632 bands, 600 eV screening cutoff) on 4 vCPUs (Intel Xeon), summing to 6.6 min."]}}